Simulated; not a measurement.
{"formula": "Li2CrVS4", "space_group": "C2/m", "property": "effective masses", "method": {"name": "r²SCAN without spin–orbit coupling or phonons, as the bare bands' conductivity masses, averaged over each edge's carriers at 300 K", "program": "The DFT code and BoltzTraP2 26.3.1"}, "notes": ["A carrier's mass is the harmonic mean over directions.", "The distance to the next band is the least at one k-point, among the states within 0.1 eV of the edge.", "The masses are averaged over magnetic domains.", "The moments are held in their order, which a real crystal may have lost at 300 K. Another order, even of nearly the same energy, can halve or double a heavy mass.", "The magnetic cell is 4 times as large as the crystal's primitive cell. That folds the bands, so the next band can be the same one, brought from another wavevector.", "The remaining notes are on the crystal's structure and ground state.", "r²SCAN can choose the wrong magnetic order, or give one to a crystal that really has none."], "caution": "Some of these results are doubtful; see the notes after them.", "structure": {"cell": {"a": 13.546, "b": 3.449, "c": 6.04, "beta": 116.56}, "sites": [["Li", "4i", 0.25, 0, 0.2507], ["Cr", "2a", 0, 0, 0], ["V", "2d", 0, 0.5, 0.5], ["S", "4i", 0.1135, 0, 0.7827], ["S", "4i", 0.3863, 0, 0.7224]], "relaxed_in": "r²SCAN", "starting_structure": "a calculated one from the Materials Project"}, "values": {"electron_mass_mₑ": 3.2, "electron_masses_by_direction_mₑ": {"along c": 1.3, "along b": 9.4, "normal to the bc plane": 23}, "electron_density_of_states_mass_mₑ": 4.9, "effective_density_of_conduction_states_at_300_K_per_cm3": 2.7e+20, "distance_to_the_next_conduction_band_of_its_spin_eV": 0.29, "hole_mass_mₑ": 2.4, "hole_masses_by_direction_mₑ": {"along b": 1.1, "at 26° from the normal to the bc plane": 3.1, "at 19° from [10−1]": 24}, "hole_density_of_states_mass_mₑ": 5.1, "effective_density_of_valence_states_at_300_K_per_cm3": 2.9e+20, "distance_to_the_next_valence_band_of_its_spin_eV": 0.01}, "ground_state": {"method": "r²SCAN", "program": "dft", "energy_above_hull_meV_per_atom": 3, "magnetic_order": "antiferromagnetic"}, "notes_on_the_results": {"notes": ["HSE06 puts a band edge in another valley, so the masses may differ from these.", "The gap of these bands, 0.36 eV, is well under HSE06's, 1.67, but HSE06 can overstate the gaps of such compounds, so either may be the nearer.", "The real crystal may be a metal, without these band edges.", "The remaining notes are on the crystal's structure and ground state.", "In its magnetic order, a distortion shifts atoms by up to 0.06 Å, which is averaged out in the structure that is given.", "Without a U, the gap in r²SCAN of a compound with moments on an open d shell can be several times too narrow."], "on_the_method": {"known_error": "We have no test on magnets or on bands as narrow as its electrons', whose masses depend strongly on the functional, and whose real carriers often hop as small polarons."}}, "run_times": {"this_property": ["r²SCAN single point with band energies, 6 runs (32 atoms, 120 k-points, spin-polarised): from 56 s (bands at 282 k-points) to 3.7 min (bands at 320 k-points) on 16 vCPUs, summing to 11 min.", "BoltzTraP2, band interpolation and Boltzmann transport (32 atoms, 12 bands, 570 irreducible k-points): 7 s on 4 vCPUs (Intel Xeon).", "Together these used 3.0 vCPU-hours."]}}